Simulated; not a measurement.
{"formula": "Rb3InP2", "space_group": "P-1", "property": "refractive index and optical absorption", "method": {"name": "r²SCAN+rVV10 by independent particles, moved to HSE06's gap, without excitons, local fields, phonons or spin–orbit coupling", "program": "dft", "known_error": "In our tests on 54 crystals with direct gaps over 1.2 eV, it missed the refractive index measured below the gap by 3% on average, while Abbe numbers were about a quarter too high, and absorption near the edge was often only half the measured."}, "notes": ["The onsets share the error of HSE06's gap. In our tests on 150 semiconductors to which it gave 1 to 4 eV, HSE06 missed the measured gap by 0.3 eV on average, and was up to about 1 eV too narrow in ionic ones."], "caution": "Some of these results are doubtful; see the notes after them.", "structure": {"cell": {"a": 9.358, "b": 12.437, "c": 15.808, "alpha": 97.32, "beta": 106.85, "gamma": 106.39}, "sites": [["Rb", "2i", 0.0209, 0.0976, 0.1964], ["Rb", "2i", 0.0206, 0.2654, 0.82], ["Rb", "2i", 0.0786, 0.3938, 0.0918], ["Rb", "2i", 0.1474, 0.5871, 0.4746], ["Rb", "2i", 0.1628, 0.0782, 0.6541], ["Rb", "2i", 0.2149, 0.5856, 0.756], ["Rb", "2i", 0.3171, 0.8798, 0.4819], ["Rb", "2i", 0.3317, 0.7449, 0.119], ["Rb", "2i", 0.3845, 0.8781, 0.9143], ["Rb", "2i", 0.3971, 0.3964, 0.3562], ["Rb", "2i", 0.4171, 0.0628, 0.2513], ["Rb", "2i", 0.4637, 0.4226, 0.8053], ["In", "2i", 0.0762, 0.2314, 0.4422], ["In", "2i", 0.1746, 0.1083, 0.0113], ["In", "2i", 0.4229, 0.3545, 0.0085], ["In", "2i", 0.4384, 0.2827, 0.5788], ["P", "2i", 0.1234, 0.8994, 0.0384], ["P", "2i", 0.1885, 0.8048, 0.6602], ["P", "2i", 0.2303, 0.3778, 0.5906], ["P", "2i", 0.2765, 0.1284, 0.4316], ["P", "2i", 0.2858, 0.5112, 0.9624], ["P", "2i", 0.2937, 0.6588, 0.3129], ["P", "2i", 0.3139, 0.1547, 0.8907], ["P", "2i", 0.3737, 0.2773, 0.1485]], "relaxed_in": "r²SCAN+rVV10", "starting_structure": "a calculated one from the Materials Project"}, "values": {"refractive_index_at_long_wavelengths": 2.47, "electronic_permittivity": 6.11, "refractive_index_at_589_nm": 2.78, "refractive_index_at_589_nm_by_polarisation": {"at 11° from c": 2.54, "at 14° from b": 2.72, "at 37° from a": 3.06}, "birefringence_at_long_wavelengths": 0.278, "birefringence_at_589_nm": 0.524, "abbe_number": null, "onset_of_direct_absorption_at_1_per_μm_eV": 1.43, "onset_above_band_gap_eV": 0.28, "onset_of_direct_absorption_at_10_per_μm_eV": 2.41, "direct_absorption_at_589_nm_per_μm": 7.5, "efficiency_of_an_ideal_solar_cell_0.5_μm_thick_by_direct_absorption_percent": 27.2}, "ground_state": {"method": "r²SCAN+rVV10", "program": "dft", "energy_above_hull_meV_per_atom": 5, "magnetic_order": "none"}, "notes_on_the_results": {"notes": ["Every transition is moved up by 0.34 eV, which makes the least direct gap 1.16 eV, as in HSE06. That is also its band gap, to within 0.02 eV.", "The transition across r²SCAN+rVV10's least direct gap, at Γ, is weak: its Kane energy 2|p|²/m is 0.61 eV, as a mean over polarisations. The first transition at that point whose mean Kane energy is 1 eV or more lies 0.32 eV higher.", "Some polarisation reaches 1 per μm at 1.19 eV, and at 1.49 eV all of them do, a spread of 0.30 eV. The first polarisation lies at 22° from a and the last at 39° from c, 83° apart.", "Up to 8 eV, the mean ε₂, smoothed by 0.1 eV, has peaks of 5.1 at 2.7 eV and 8.8 at 4.6 eV.", "Light of 589 nm lies above the direct gap, so the index there is the real part of a complex one, which we haven't tested and which can change fast with the wavelength. The mean index rises by 0.3405 from 656 to 486 nm, for an Abbe number of 5.2, which doesn't count, since the crystal absorbs at or near those wavelengths.", "Sunlight (AM1.5G) offers 42.3 mA/cm² above the band gap of 1.15 eV, of which a film 500 nm thick on a mirror, with no reflection at its front, absorbs 34.6. With only the radiative loss of a perfect absorber with that gap, a film's efficiency would be 27.2%.", "The remaining notes are on the crystal's structure and ground state.", "The crystal lies 5 meV per atom above another structure of this formula, one built by analogy with a form of K₃InP₂, in space group Ibam.", "At its size, the gap in r²SCAN+rVV10 is typically 20 to 40% too narrow, by our tests, and can be under half the real one."]}, "run_times": {"this_property": ["HSE06 single point with band energies (48 atoms, 4 k-points, bands at 6 k-points): 77 s on 32 vCPUs (Intel Xeon).", "r²SCAN+rVV10 single point with independent-particle optics (48 atoms, 24 k-points, 12-point k-mesh for the optics, 479 bands, k·p interpolation between the k-points): 2.6 min on 16 vCPUs (AMD EPYC).", "r²SCAN+rVV10 single point with independent-particle optics (48 atoms, 24 k-points, 1 k-point for the optics, 78 empty bands): 1.7 min on 16 vCPUs (AMD EPYC).", "Together these used 1.8 vCPU-hours."]}}